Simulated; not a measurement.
{"formula": "GeSi", "space_group": "F-43m", "property": "point defect", "of": {"defect": "Pt on Ge's site"}, "method": {"name": "HSE06 supercell at one k-point, with the atoms relaxed from where r²SCAN left them after a search in PBEsol, and corrected for its size, with r²SCAN's changes of energy in a larger supercell of 256 atoms", "program": "VASP 6.6.1, with our DFT code for the band gap and the permittivities, our DFT code for the step to the valence-band top, and pydefect 0.10.1 for the correction", "known_error": "Twelve levels of V to Ni in five semiconductors, none an oxide or halide, lay 0.2 eV too near the valence band on average and up to 0.75; those tests had no larger supercell, no relaxation in the hybrid and no 4d or 5d guest. This method failed a later check on impurities of many sorts, though it would have passed without the cases in Ge. It missed 11 of 52 measured levels, and we allowed at most a fifth. With each missed one put at a band edge, it was off by 17% of the gap on average, and a guess of mid-gap by 24%. That leaves out 54 more, which it hadn't settled or hadn't been run for. Of the 33 in hosts other than Ge it missed 2, and was off by 9%, against that guess's 24%. Any check of this hybrid's levels against measurement, here or in the notes, used r²SCAN's step from the supercell's highest filled level to the valence-band top. None was repeated with the hybrid's own step, which is used here. That step is calculated in our DFT code, and is taken to be the same in VASP. None of our checks against measurement used the larger supercell that is used here, or its k-point."}, "notes": ["Where Pt has a partly filled d or f shell, its levels are less sure, since its starting structures and spins come from semilocal functionals, and a hybrid too can misplace such a shell.", "Spin–orbit coupling is left out, though it is strong in the 5d shell of Pt, so any level or spin that involves that shell is less sure."], "caution": "Some of these results are doubtful; see the notes after them.", "structure": {"cell": {"a": 5.545}, "sites": [["Ge", "4a", 0, 0, 0], ["Si", "4c", 0.25, 0.25, 0.25]], "relaxed_in": "r²SCAN", "starting_structure": "a calculated one from the Materials Project"}, "values": {"host_band_gap_eV": 1.1, "stable_charges": null, "transition_levels": [{"charges": "+2/+1", "above_valence_band_eV": null, "below_conduction_band_eV": null}, {"charges": "+1/0", "above_valence_band_eV": 0.25, "below_conduction_band_eV": 0.85}, {"charges": "0/-1", "above_valence_band_eV": 0.75, "below_conduction_band_eV": 0.35}, {"charges": "-1/-2", "above_valence_band_eV": null, "below_conduction_band_eV": null}]}, "ground_state": {"method": "r²SCAN", "program": "our DFT code", "energy_above_hull_meV_per_atom": 13, "magnetic_order": "none"}, "notes_on_the_results": {"notes": ["Charges from +2 to −2 were calculated, in a supercell of 54 atoms whose images lie 11.8 Å apart. There, at one mean-value k-point, away from Γ, VASP relaxed 17 defect structures with PBEsol, and then, with r²SCAN, the best at each charge that the defect held. A relaxation stops, often at its first step in the second functional, once it is predicted to gain under 4 meV more in the first or 8 meV in the second, and that gain is counted. One that runs out of steps may have up to 50 meV left. The size correction (after Kumagai and Oba) uses a static permittivity of 13.0.", "VASP then relaxed the perfect cell and five of the defect's structures in HSE06, on the same lattice. The perfect cell's atoms hardly moved. The valence-band top is the perfect cell's highest level, moved by HSE06's own step from its k-point to the true top, and the gap of 1.1 eV is HSE06's by our DFT code. The step from the perfect cell's highest filled level to the valence-band top is 0.26 eV, by two HSE06 runs in our DFT code on r²SCAN's structures: the perfect supercell at its one k-point, and the crystal's own cell on a k-mesh. Having only one k-point shifts that level, usually downwards through the exact exchange, and counting the step from it cancels that error.", "With r²SCAN, VASP also relaxed the states that come within 1 eV of being stable in a larger supercell, of 256 atoms whose images lie 19.2 Å apart, and corrected them likewise. That changed their energies by −0.45 eV at +2, +0.07 eV at +1, +0.48 eV at 0, +0.50 eV at −1 and +0.41 eV at −2. That cell is body-centred cubic, and its one k-point, the zone's corner P, at (¼, ¼, ¼), keeps the whole symmetry of a tetrahedral site. The first cell's k-point doesn't, and so it splits degenerate levels, and can lower a defect's energy and distort it falsely. So a distortion that is described here may be partly or wholly false. HSE06 wasn't run in that cell, and its energies at those charges are given the same changes. A still larger cell might move a level by up to as much again, either way.", "Only one spin was run at each charge in the larger supercell. At a charge of 0, a state with more unpaired electrons may lie as low there or lower, and would then move any level beside that charge. So near a band edge, and at so high a charge, (+2/+1) and (−1/−2) may not lie in the gap at all, given the error of the correction for the cell's size. That leaves the list of stable charges and the levels (+2/+1) and (−1/−2) unsettled.", "As the Fermi level rises through the gap, the defect's charge seems to go from +2 to +1, then 0, then −1, then −2. (+2/+1) isn't settled, and came out 0.05 eV above the valence-band top and 1.05 eV below the conduction-band bottom. (+1/0) lies 0.25 eV above the valence-band top and 0.85 eV below the conduction-band bottom. (0/−1) lies 0.75 eV above the valence-band top and 0.35 eV below the conduction-band bottom. (−1/−2) isn't settled, and came out 0.92 eV above the valence-band top and 0.18 eV below the conduction-band bottom.", "At a charge of 0, it has 4 Si at 2.31 to 2.35 Å, where Ge had 4 Si at 2.40 Å. At a charge of −1, with one unpaired electron and 39% of the atoms' spin on one Pt, it has 4 Si at 2.31 Å, where Ge had 4 Si at 2.40 Å. At a charge of +1, with one unpaired electron and 50% of the atoms' spin on one Pt and one Si, it has 4 Si at 2.35 to 2.38 Å, where Ge had 4 Si at 2.40 Å. At a charge of −2, it has 4 Si at 2.29 Å, where Ge had 4 Si at 2.40 Å. At a charge of +2, it has 4 Si at 2.39 Å, where Ge had 4 Si at 2.40 Å.", "The defect's own relaxation in HSE06 gained 0.01 eV at +2, 0.01 eV at +1, 0.01 eV at 0, 0.00 eV at −1 and 0.01 eV at −2.", "No figures are given for its capture of a hole at a charge of −1, since the atoms' relaxation between the two charges was calculated only in the first supercell, whose k-point can distort them falsely.", "Each charge's spin was chosen at a k-point that splits degenerate levels, and in PBEsol unless another came close there, so a higher one may be the true one. An electron that might trap itself beside it wasn't sought. At a charge of 0 and −1 the larger supercell changed the energy by far more than is usual, which may come from the first cell's k-point or from a change of structure, so the energies and levels there are less sure. Only the nearest neighbours are listed, so longer bonds may be left out.", "Another form of this crystal is 5 meV per atom lower, so this one may be unstable to a distortion that this supercell can't hold.", "The remaining notes are on the crystal's structure and ground state.", "At its size, the gap in r²SCAN is typically 20 to 40% too narrow, by our tests, and can be under half the real one."]}, "run_times": {"this_property": ["Our DFT code, r²SCAN single point (2 atoms, 6×6×6 k-mesh): 2 s on 4 vCPUs (AMD EPYC 9R05).", "Our DFT code, HSE06 single point with band energies (2 atoms, 7×7×7 k-mesh, bands at 3 k-points): 6 s on 16 vCPUs (AMD EPYC).", "Our DFT code, r²SCAN single point with band energies (2 atoms, 432 k-points, bands at 4 k-points): 3 s on 4 vCPUs (Intel Xeon 6975P-C).", "Our DFT code, r²SCAN DFPT Γ-point phonons, permittivity and Born charges with their ground state (2 atoms, 7×7×7 k-mesh, 10×10×10 k-mesh for the density and further k-points of its own for the field's response): 12 s on 4 vCPUs (Intel Xeon 6975P-C).", "pydefect, finite-size charge corrections, 27 runs: 2 to 3 s each on 4 vCPUs (AMD EPYC), summing to 70 s.", "Our DFT code, HSE06 single point of the perfect supercell for the step to the valence-band top (54 atoms, 1 k-point): 18 s on 16 vCPUs (Intel Xeon).", "Our DFT code, HSE06 single point with band edges for the step to the valence-band top (2 atoms, 576 k-points): 9 s on 16 vCPUs (Intel Xeon).", "Its runs, timed or not, include those on the perfect crystal, and the semilocal search for the defect's structures."]}}